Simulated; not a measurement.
{"formula": "Y3ScO4Br4", "space_group": "Amm2", "property": "refractive index and optical absorption", "method": {"name": "r²SCAN+rVV10 by independent particles, moved to HSE06's gap, without excitons, local fields, phonons or spin–orbit coupling", "program": "dft", "known_error": "In our tests on 54 crystals with direct gaps over 1.2 eV, it missed the refractive index measured below the gap by 3% on average, while Abbe numbers were about a quarter too high, and absorption near the edge was often only half the measured."}, "notes": ["Local fields would lower the index and the absorption most for light polarised perpendicular to its layers. In our tests on four layered semiconductors, that index less the one within the layers was 0.2 to 0.6 too high, so a large birefringence may be half the real one, and a small one many times too small or of the wrong sign.", "Coordinates of k are in the reciprocal axes of the conventional cell.", "The remaining notes are on the crystal's structure and ground state.", "The gap in r²SCAN+rVV10 is typically 20 to 30% too narrow, by our tests."], "caution": "Some of these results are doubtful; see the notes after them.", "structure": {"cell": {"a": 3.778, "b": 7.546, "c": 16.529}, "sites": [["Y", "2a", 0, 0, 0], ["Y", "4e", 0.5, 0.2492, 0.1412], ["Sc", "2a", 0, 0, 0.516], ["O", "2b", 0.5, 0, 0.0715], ["O", "2b", 0.5, 0, 0.5707], ["O", "4d", 0, 0.243, 0.5713], ["Br", "2a", 0, 0, 0.2386], ["Br", "2a", 0, 0, 0.74], ["Br", "4e", 0.5, 0.2455, 0.4073]], "relaxed_in": "r²SCAN+rVV10", "starting_structure": "a calculated one, made by putting other elements into a structure from the Materials Project or the Crystallography Open Database and relaxing it with the learned potential PET-OMat"}, "values": {"refractive_index_at_long_wavelengths": 1.99, "electronic_permittivity": 3.97, "refractive_index_at_589_nm": 2.03, "refractive_index_at_589_nm_by_polarisation": {"along a": 2.07, "along b": 2.07, "along c": 1.96}, "birefringence_at_long_wavelengths": 0.109, "birefringence_at_589_nm": 0.118, "abbe_number": 35, "onset_of_direct_absorption_at_1_per_μm_eV": 5.51, "onset_above_band_gap_eV": 0.27, "onset_of_direct_absorption_at_10_per_μm_eV": 5.89, "direct_absorption_at_589_nm_per_μm": 0, "efficiency_of_an_ideal_solar_cell_0.5_μm_thick_by_direct_absorption_percent": 0.0}, "ground_state": {"method": "r²SCAN+rVV10", "program": "dft", "energy_above_hull_meV_per_atom": 14, "magnetic_order": "none"}, "notes_on_the_results": {"notes": ["Every transition is moved up by 0.90 eV, which makes the least direct gap 5.39 eV, as in HSE06. The band gap in HSE06 is 5.24 eV, and without phonons nothing is absorbed between the two.", "The transition across r²SCAN+rVV10's least direct gap, at the zone-boundary point k = (0.5, 0, 1), is forbidden or nearly so: its Kane energy 2|p|²/m is under 0.01 eV. The first transition at that point whose mean Kane energy is 1 eV or more lies 0.47 eV higher.", "Some polarisation reaches 1 per μm at 5.50 eV, and at 5.63 eV all of them do, a spread of 0.13 eV. By axis, it is first reached at 5.51 eV along a, 5.50 eV along b and 5.63 eV along c.", "Up to 12 eV, the mean ε₂, smoothed by 0.1 eV, has peaks of 6.1 at 7.6 eV and 6.7 at 8.7 eV.", "Spin–orbit coupling, which is left out, narrows the least direct gap by 0.13 eV, and may move the onsets by as much.", "The onsets share the error of HSE06's gap. In our tests on crystals other than halides to which it gave 4 to 6 eV, HSE06 missed 14 measured band gaps by 0.4 eV on average, nearly always too narrow, and 28 edges of absorption by as much, either way."]}, "run_times": {"this_property": ["HSE06 single point with band energies (12 atoms, 32 k-points, bands at 3 k-points): 12 s on 16 vCPUs (Intel Xeon).", "r²SCAN+rVV10 single point with independent-particle optics (12 atoms, 64 k-points, 114 bands, k·p interpolation between the k-points): 75 s on 4 vCPUs (Intel Xeon).", "r²SCAN+rVV10 single point with independent-particle optics (12 atoms, 64 k-points, 1 k-point for the optics, 45 empty bands): 56 s on 4 vCPUs (Intel Xeon).", "Together these used 12 vCPU-minutes."]}}